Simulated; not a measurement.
{"pair": "S–Pb", "atomic_numbers": [16, 82], "series": ["Short-range repulsion between S and another atom", "Short-range repulsion between Pb and another atom"], "about": "The energy of two neutral atoms as they're pushed together, over that of the separate atoms in the same method. It sets how an ion scatters and slows in plasma etching, sputtering and implantation. Each value is that of the lowest electronic state found with the nuclei at rest. A real collision can be too fast to stay in that state, and can eject electrons, and in a solid the neighbours change the last few eV.", "method": "All-electron calculations in PySCF, spin-unrestricted, with scalar relativity (spin-free X2C), Gaussian nuclei, density fitting and no spin–orbit coupling. The basis is Dyall's uncontracted all-electron triple-zeta one, to which we added even-tempered diffuse functions, and d and f functions in its gaps. It has no counterpoise correction. Of the functionals, r²SCAN is the main one, and only ωB97M-V has a term for dispersion.", "search": "At each distance r²SCAN searched the spins and the numbers of filled σ, π, δ and φ orbitals, in the like double-zeta basis, with real orbitals and the symmetry C2v. It moved one electron at a time, tried the neighbouring distances' configurations and orbitals, and tried opposite spins on the two atoms. The other methods ranked up to twelve of its configurations within 2 eV of its lowest, in that basis. Its own lowest few and each of theirs were then run in the triple-zeta basis, where each method gives its lowest. They all start from r²SCAN's orbitals, so they can miss a state that it puts higher or lacks, as where Hartree–Fock would part the two spins further, or slide into another of the same symmetry. No solution's stability was tested, so one may be a saddle point, and too high. For each free atom, up to eight within 2 eV were run in every method. A d-block atom was also run from every high-spin filling of its s and d orbitals, and of their hybrids. Under about 100 eV, Hartree–Fock then made a like search of its own for the pair, and gives the lower of its two results. MP2 and CCSD(T) weren't run on that search's states.", "correlated_methods": "CCSD(T) is unrestricted MP2 in the triple-zeta basis, plus the difference between CCSD(T) and MP2 in the double-zeta one, without its highest empty orbitals. For the pair it's the lowest over the configurations that are lowest in r²SCAN, ωB97M-V or MP2. A run with an amplitude over 0.6 has broken down, and isn't counted, for the pair or for an atom. CCSD(T) also needs the same Hartree–Fock determinant in both bases. So under 100 eV it isn't given where a jump in the difference between their MP2 correlation energies suggests otherwise, as at about 0.2% of points. MP2 and CCSD(T) correlate the outer 26 of the 98 electrons, and are given only at distances where a gap still lies between those and the rest. In MP2 tests of four heavy pairs that freeze shallow shells, that raised the repulsion by up to 4% at 20 to 110 eV, and by up to 16% at a few eV.", "formulas": "ZBL, Kr–C and Molière aren't calculations of this pair. They're the general screened Coulomb formulas that simulators of sputtering and implantation use, with the last two on Firsov's screening length, as in SDTrimSP's manual (Mutzke et al., report IPP 2019-02).", "numerical_checks": "A sample of 89 pairs was searched again, about twice as widely. Atoms with open d shells are the hardest to search, and there is one such atom in 39 of those pairs, and two in 14. Of the sample's 1845 distances, the second search was over 0.05 eV lower at 5 (at worst by 0.08 eV, for Mg–La at 2.2 Å, or 4% of its energy of 2.11 eV), and the first at 4 (at worst by 0.12 eV, for Br–Zr at 2 Å, or 7.1% of its energy of -1.67 eV). At 24 test geometries of 12 pairs, a much finer grid, exact integrals on the same density, and dropping fewer nearly dependent functions each moved r²SCAN's repulsion by at most 0.004 eV, and at most 0.7%.", "lab_check": "This sort of pair hasn't been checked against measurements, which we have only for pairs of noble gases. Pairs of noble gases missed our check against 26 curves of 14 pairs, which were fitted to the scattering of fast beams between 1954 and 1974, and mostly come from one review (Leonas, Sov. Phys. Usp. 15, 266 (1973)). At the middles of those curves, from 0.4 to 78 eV, r²SCAN's closest approach is off by a mean 5.4% (the mark was 5%, the signed mean is +3.7% and the worst 13%), CCSD(T)'s by 5.4% and the ZBL formula's by 9.7%. In its changes between pairs, of a mean 0.61 Å, r²SCAN is off by 21% (the mark was a third), with the right sign in 219 of the 222 over 0.1 Å.", "doubts": ["All the methods lack spin–orbit coupling, which is strong in Pb. In rough tests of six pairs with W, Pt, Pb or Bi (smeared r²SCAN without spin, in the double-zeta basis), it raised the repulsion by 8 to 48% at 2 to 5 eV, and moved it by up to 5% near 35 eV, and by at most 0.6% over 200 eV. So the last few eV are probably too low, and the free atom's spin needn't be the real one's."], "free_atoms_in_r²SCAN": {"S": {"spin": 2, "highest_filled_level_eV": -6.39}, "Pb": {"spin": 2, "highest_filled_level_eV": -4.2}}, "energies_eV": [{"distance_Å": 0.3, "r²SCAN": 7717.8, "LDA": 7699.4, "PBE0": 7713.8, "ωB97M-V": 7717.5, "Hartree–Fock": 7728.1, "ZBL": 8239.1, "Kr–C": 7616.0, "Molière": 8086.3}, {"distance_Å": 0.35, "r²SCAN": 5216.9, "LDA": 5200.5, "PBE0": 5213.9, "ωB97M-V": 5217.2, "Hartree–Fock": 5227.7, "ZBL": 5533.8, "Kr–C": 5094.6, "Molière": 5658.9}, {"distance_Å": 0.4, "r²SCAN": 3637.1, "LDA": 3622.7, "PBE0": 3634.6, "ωB97M-V": 3637.5, "Hartree–Fock": 3647.0, "MP2": 3640.7, "CCSD(T)": 3641.5, "ZBL": 3846.1, "Kr–C": 3518.9, "Molière": 4083.8}, {"distance_Å": 0.45, "r²SCAN": 2593.0, "LDA": 2580.8, "PBE0": 2591.0, "ωB97M-V": 2593.3, "Hartree–Fock": 2601.3, "MP2": 2595.5, "CCSD(T)": 2596.2, "ZBL": 2747.3, "Kr–C": 2494.2, "Molière": 3012.4}, {"distance_Å": 0.5, "r²SCAN": 1893.1, "LDA": 1882.8, "PBE0": 1891.6, "ωB97M-V": 1893.6, "Hartree–Fock": 1900.8, "MP2": 1895.0, "CCSD(T)": 1895.9, "ZBL": 2006.8, "Kr–C": 1806.3, "Molière": 2258.1}, {"distance_Å": 0.6, "r²SCAN": 1078.1, "LDA": 1069.7, "PBE0": 1076.9, "ωB97M-V": 1078.3, "Hartree–Fock": 1084.7, "MP2": 1079.4, "CCSD(T)": 1080.4, "ZBL": 1128.0, "Kr–C": 997.4, "Molière": 1312.8}, {"distance_Å": 0.7, "r²SCAN": 645.1, "LDA": 637.8, "PBE0": 644.1, "ωB97M-V": 644.8, "Hartree–Fock": 651.4, "MP2": 645.9, "CCSD(T)": 647.0, "ZBL": 668.3, "Kr–C": 580.6, "Molière": 787.6}, {"distance_Å": 0.8, "r²SCAN": 391.4, "LDA": 385.6, "PBE0": 390.6, "ωB97M-V": 391.2, "Hartree–Fock": 396.4, "MP2": 391.7, "CCSD(T)": 392.6, "ZBL": 411.6, "Kr–C": 351.4, "Molière": 482.9}, {"distance_Å": 0.9, "r²SCAN": 242.7, "LDA": 238.2, "PBE0": 242.2, "ωB97M-V": 242.5, "Hartree–Fock": 246.8, "MP2": 242.6, "CCSD(T)": 243.4, "ZBL": 261.3, "Kr–C": 218.8, "Molière": 300.9}, {"distance_Å": 1.0, "r²SCAN": 154.7, "LDA": 151.0, "PBE0": 154.3, "ωB97M-V": 154.5, "Hartree–Fock": 158.4, "MP2": 154.4, "CCSD(T)": 155.1, "ZBL": 170.1, "Kr–C": 139.2, "Molière": 189.9}, {"distance_Å": 1.1, "r²SCAN": 100.8, "LDA": 97.61, "PBE0": 100.5, "ωB97M-V": 100.6, "Hartree–Fock": 104.3, "MP2": 100.3, "CCSD(T)": 101.1, "ZBL": 113.2, "Kr–C": 89.99, "Molière": 121.0}, {"distance_Å": 1.2, "r²SCAN": 66.19, "LDA": 63.43, "PBE0": 66.0, "ωB97M-V": 66.06, "Hartree–Fock": 69.57, "MP2": 65.77, "CCSD(T)": 66.48, "ZBL": 76.79, "Kr–C": 58.9, "Molière": 77.79}, {"distance_Å": 1.3, "r²SCAN": 43.11, "LDA": 40.66, "PBE0": 42.96, "ωB97M-V": 42.99, "Hartree–Fock": 46.38, "MP2": 42.72, "CCSD(T)": 43.39, "ZBL": 53.01, "Kr–C": 38.92, "Molière": 50.34}, {"distance_Å": 1.4, "r²SCAN": 27.3, "LDA": 25.12, "PBE0": 27.19, "ωB97M-V": 27.19, "Hartree–Fock": 30.42, "MP2": 26.94, "CCSD(T)": 27.55, "ZBL": 37.18, "Kr–C": 25.92, "Molière": 32.78}, {"distance_Å": 1.5, "r²SCAN": 16.35, "LDA": 14.42, "PBE0": 16.27, "ωB97M-V": 16.25, "Hartree–Fock": 19.31, "MP2": 16.04, "CCSD(T)": 16.59, "ZBL": 26.46, "Kr–C": 17.37, "Molière": 21.45}, {"distance_Å": 1.6, "r²SCAN": 8.799, "LDA": 7.068, "PBE0": 8.747, "ωB97M-V": 8.711, "Hartree–Fock": 11.59, "MP2": 8.527, "CCSD(T)": 9.014, "ZBL": 19.09, "Kr–C": 11.7, "Molière": 14.1}, {"distance_Å": 1.8, "r²SCAN": 0.187, "LDA": -1.245, "PBE0": 0.184, "ωB97M-V": 0.138, "Hartree–Fock": 2.75, "MP2": 0.003, "CCSD(T)": 0.378, "ZBL": 10.29, "Kr–C": 5.379, "Molière": 6.161}, {"distance_Å": 2.0, "r²SCAN": -3.455, "LDA": -4.712, "PBE0": -3.412, "ωB97M-V": -3.437, "Hartree–Fock": -0.957, "MP2": -3.562, "CCSD(T)": -3.273, "ZBL": 5.767, "Kr–C": 2.505, "Molière": 2.726}, {"distance_Å": 2.2, "r²SCAN": -4.63, "LDA": -5.798, "PBE0": -4.541, "ωB97M-V": -4.519, "Hartree–Fock": -2.078, "MP2": -4.683, "CCSD(T)": -4.46, "ZBL": 3.335, "Kr–C": 1.179, "Molière": 1.218}], "closest_approach": {"about": "The turning point of a head-on collision with that energy in the centre-of-mass frame, by interpolating each method's energies.", "values": [{"energy_eV": 1, "distance_Å": {"r²SCAN": 1.771, "LDA": 1.727, "PBE0": 1.771, "ωB97M-V": 1.769, "Hartree–Fock": 1.87, "MP2": 1.765, "CCSD(T)": 1.778, "ZBL": 2.671, "Kr–C": 2.244, "Molière": 2.249}, "formulas'_errors_in_%_of_r²SCAN's_distance": {"ZBL": 50.8, "Kr–C": 26.7, "Molière": 27.0}, "of_the_methods_but_Hartree–Fock": {"spread_in_%_of_r²SCAN's_distance": 2.9, "against_ZBL": "all stop the atoms closer together"}}, {"energy_eV": 3, "distance_Å": {"r²SCAN": 1.714, "LDA": 1.678, "PBE0": 1.714, "ωB97M-V": 1.712, "Hartree–Fock": 1.791, "MP2": 1.709, "CCSD(T)": 1.719, "ZBL": 2.24, "Kr–C": 1.953, "Molière": 1.976}, "formulas'_errors_in_%_of_r²SCAN's_distance": {"ZBL": 30.6, "Kr–C": 13.9, "Molière": 15.3}, "of_the_methods_but_Hartree–Fock": {"spread_in_%_of_r²SCAN's_distance": 2.4, "against_ZBL": "all stop the atoms closer together"}}, {"energy_eV": 10, "distance_Å": {"r²SCAN": 1.581, "LDA": 1.555, "PBE0": 1.58, "ωB97M-V": 1.58, "Hartree–Fock": 1.626, "MP2": 1.577, "CCSD(T)": 1.585, "ZBL": 1.81, "Kr–C": 1.64, "Molière": 1.683}, "formulas'_errors_in_%_of_r²SCAN's_distance": {"ZBL": 14.4, "Kr–C": 3.7, "Molière": 6.4}, "of_the_methods_but_Hartree–Fock": {"spread_in_%_of_r²SCAN's_distance": 1.9, "against_ZBL": "all stop the atoms closer together"}}, {"energy_eV": 30, "distance_Å": {"r²SCAN": 1.38, "LDA": 1.364, "PBE0": 1.379, "ωB97M-V": 1.379, "Hartree–Fock": 1.403, "MP2": 1.377, "CCSD(T)": 1.382, "ZBL": 1.463, "Kr–C": 1.364, "Molière": 1.421}, "formulas'_errors_in_%_of_r²SCAN's_distance": {"ZBL": 6.0, "Kr–C": -1.2, "Molière": 3.0}, "of_the_methods_but_Hartree–Fock": {"spread_in_%_of_r²SCAN's_distance": 1.3, "against_ZBL": "all stop the atoms closer together"}}, {"energy_eV": 100, "distance_Å": {"r²SCAN": 1.102, "LDA": 1.094, "PBE0": 1.101, "ωB97M-V": 1.101, "Hartree–Fock": 1.11, "MP2": 1.101, "CCSD(T)": 1.103, "ZBL": 1.131, "Kr–C": 1.076, "Molière": 1.143}, "formulas'_errors_in_%_of_r²SCAN's_distance": {"ZBL": 2.7, "Kr–C": -2.4, "Molière": 3.7}, "of_the_methods_but_Hartree–Fock": {"spread_in_%_of_r²SCAN's_distance": 0.7, "against_ZBL": "all stop the atoms closer together"}}, {"energy_eV": 300, "distance_Å": {"r²SCAN": 0.855, "LDA": 0.851, "PBE0": 0.855, "ωB97M-V": 0.855, "Hartree–Fock": 0.858, "MP2": 0.855, "CCSD(T)": 0.856, "ZBL": 0.869, "Kr–C": 0.833, "Molière": 0.901}, "formulas'_errors_in_%_of_r²SCAN's_distance": {"ZBL": 1.6, "Kr–C": -2.6, "Molière": 5.3}, "of_the_methods_but_Hartree–Fock": {"spread_in_%_of_r²SCAN's_distance": 0.5, "against_ZBL": "all stop the atoms closer together"}}, {"energy_eV": 1000, "distance_Å": {"r²SCAN": 0.614, "LDA": 0.613, "PBE0": 0.614, "ωB97M-V": 0.614, "Hartree–Fock": 0.615, "MP2": 0.614, "CCSD(T)": 0.615, "ZBL": 0.622, "Kr–C": 0.6, "Molière": 0.653}, "formulas'_errors_in_%_of_r²SCAN's_distance": {"ZBL": 1.3, "Kr–C": -2.4, "Molière": 6.3}, "of_the_methods_but_Hartree–Fock": {"spread_in_%_of_r²SCAN's_distance": 0.3, "against_ZBL": "all stop the atoms closer together"}}, {"energy_eV": 3000, "distance_Å": {"r²SCAN": 0.428, "LDA": 0.4274, "PBE0": 0.4279, "ωB97M-V": 0.428, "Hartree–Fock": 0.4285, "MP2": 0.4281, "CCSD(T)": 0.4282, "ZBL": 0.4366, "Kr–C": 0.4228, "Molière": 0.4507}, "formulas'_errors_in_%_of_r²SCAN's_distance": {"ZBL": 2.0, "Kr–C": -1.2, "Molière": 5.3}, "of_the_methods_but_Hartree–Fock": {"spread_in_%_of_r²SCAN's_distance": 0.2, "against_ZBL": "all stop the atoms closer together"}}]}, "momentum_transfer_cross_section": {"about": "The classical scattering integral of 1 − cos θ over the impact area, at that energy in the centre-of-mass frame, by our own quadrature. A calculated curve counts only where it's positive, so the pair's attraction is left out. The nuclear stopping is the energy that the moving atom loses to one at rest, integrated over the impact area, and so is that area times half its loss in a head-on collision. It's for the elements' mean masses, and leaves out electronic stopping.", "values": [{"energy_eV": 100, "area_Å²": {"r²SCAN": 4.48, "LDA": 4.41, "PBE0": 4.47, "ωB97M-V": 4.48, "Hartree–Fock": 4.56, "MP2": 4.47, "CCSD(T)": 4.49, "ZBL": 4.69, "Kr–C": 4.21, "Molière": 4.68}, "formulas'_errors_in_%_of_r²SCAN's_area": {"ZBL": 4.8, "Kr–C": -6.1, "Molière": 4.6}, "nuclear_stopping": {"S on Pb": {"energy_in_the_laboratory_eV": 115, "eV_Å²": {"r²SCAN": 120.0, "ZBL": 126.0}}, "Pb on S": {"energy_in_the_laboratory_eV": 746, "eV_Å²": {"r²SCAN": 776.0, "ZBL": 813.0}}}}, {"energy_eV": 300, "area_Å²": {"r²SCAN": 2.76, "LDA": 2.73, "PBE0": 2.75, "ωB97M-V": 2.76, "Hartree–Fock": 2.78, "MP2": 2.76, "CCSD(T)": 2.76, "ZBL": 2.84, "Kr–C": 2.6, "Molière": 3.0}, "formulas'_errors_in_%_of_r²SCAN's_area": {"ZBL": 3.0, "Kr–C": -5.7, "Molière": 9.0}, "nuclear_stopping": {"S on Pb": {"energy_in_the_laboratory_eV": 346, "eV_Å²": {"r²SCAN": 222.0, "ZBL": 228.0}}, "Pb on S": {"energy_in_the_laboratory_eV": 2239, "eV_Å²": {"r²SCAN": 1430.0, "ZBL": 1480.0}}}}, {"energy_eV": 1000, "area_Å²": {"r²SCAN": 1.49, "LDA": 1.48, "PBE0": 1.48, "ωB97M-V": 1.49, "Hartree–Fock": 1.49, "MP2": 1.49, "CCSD(T)": 1.49, "ZBL": 1.51, "Kr–C": 1.4, "Molière": 1.66}, "formulas'_errors_in_%_of_r²SCAN's_area": {"ZBL": 1.8, "Kr–C": -5.7, "Molière": 11.9}, "nuclear_stopping": {"S on Pb": {"energy_in_the_laboratory_eV": 1155, "eV_Å²": {"r²SCAN": 398.0, "ZBL": 406.0}}, "Pb on S": {"energy_in_the_laboratory_eV": 7463, "eV_Å²": {"r²SCAN": 2570.0, "ZBL": 2620.0}}}}, {"energy_eV": 3000, "area_Å²": {"r²SCAN": 0.753, "LDA": 0.75, "PBE0": 0.753, "ωB97M-V": 0.753, "Hartree–Fock": 0.755, "MP2": 0.754, "CCSD(T)": 0.754, "ZBL": 0.778, "Kr–C": 0.727, "Molière": 0.849}, "formulas'_errors_in_%_of_r²SCAN's_area": {"ZBL": 3.3, "Kr–C": -3.4, "Molière": 12.7}, "nuclear_stopping": {"S on Pb": {"energy_in_the_laboratory_eV": 3464, "eV_Å²": {"r²SCAN": 605.0, "ZBL": 626.0}}, "Pb on S": {"energy_in_the_laboratory_eV": 22389, "eV_Å²": {"r²SCAN": 3910.0, "ZBL": 4040.0}}}}]}, "electronic_states": {"about": "In r²SCAN. The screening is the energy as a share of the bare nuclei's repulsion. The spin is the excess of electrons with one spin over those with the other, or 2S. Where S² is well over S(S + 1), the determinant mixes several spin states, and its spin needn't be the true ground state's. Other methods' spins are given where their lowest configuration's differs. A dipole is positive if the second atom's end is. The next configuration's energy is over the lowest's, and is given only where one that was run lies within 1 eV. It has to differ in its numbers of σ, π, δ or φ electrons, or of doubly filled orbitals.", "values": [{"distance_Å": 0.3, "screening": 0.123, "electrons": "36 σ, 40 π, 18 δ, 4 φ", "spin": 2, "S²": 2.0, "highest_filled_level_eV": -3.83, "dipole_D": 4.19, "next_configuration_eV": 0.22, "starts_tried": 17}, {"distance_Å": 0.35, "screening": 0.0966, "electrons": "35 σ, 40 π, 19 δ, 4 φ", "spin": 2, "S²": 2.0, "highest_filled_level_eV": -2.08, "dipole_D": 1.7, "next_configuration_eV": 0.28, "starts_tried": 20}, {"distance_Å": 0.4, "screening": 0.077, "electrons": "35 σ, 40 π, 19 δ, 4 φ", "spin": 2, "S²": 2.0, "highest_filled_level_eV": -1.76, "dipole_D": 2.32, "next_configuration_eV": 0.19, "starts_tried": 21}, {"distance_Å": 0.45, "screening": 0.0618, "electrons": "35 σ, 41 π, 18 δ, 4 φ", "spin": 4, "S²": 6.01, "highest_filled_level_eV": -2.4, "dipole_D": 0.54, "spin_in_other_methods": {"LDA": 2, "PBE0": 2, "ωB97M-V": 2, "MP2": 2, "CCSD(T)": 2}, "next_configuration_eV": 0.01, "starts_tried": 27}, {"distance_Å": 0.5, "screening": 0.0501, "electrons": "36 σ, 41 π, 17 δ, 4 φ", "spin": 2, "S²": 2.04, "highest_filled_level_eV": -2.53, "dipole_D": 0.95, "next_configuration_eV": 0.67, "starts_tried": 21}, {"distance_Å": 0.6, "screening": 0.0342, "electrons": "37 σ, 41 π, 16 δ, 4 φ", "spin": 2, "S²": 2.0, "highest_filled_level_eV": -2.72, "dipole_D": -2.08, "spin_in_other_methods": {"ωB97M-V": 0, "CCSD(T)": 0}, "next_configuration_eV": 0.41, "starts_tried": 20}, {"distance_Å": 0.7, "screening": 0.0239, "electrons": "38 σ, 40 π, 16 δ, 4 φ", "spin": 0, "S²": 0.0, "highest_filled_level_eV": -3.62, "dipole_D": 1.31, "starts_tried": 9}, {"distance_Å": 0.8, "screening": 0.0166, "electrons": "38 σ, 40 π, 16 δ, 4 φ", "spin": 0, "S²": 0.0, "highest_filled_level_eV": -3.36, "dipole_D": 2.78, "starts_tried": 8}, {"distance_Å": 0.9, "screening": 0.0116, "electrons": "38 σ, 40 π, 16 δ, 4 φ", "spin": 0, "S²": 0.0, "highest_filled_level_eV": -3.45, "dipole_D": 2.28, "starts_tried": 8}, {"distance_Å": 1.0, "screening": 0.00819, "electrons": "38 σ, 40 π, 16 δ, 4 φ", "spin": 0, "S²": 0.0, "highest_filled_level_eV": -3.67, "dipole_D": 1.43, "starts_tried": 8}, {"distance_Å": 1.1, "screening": 0.00587, "electrons": "38 σ, 40 π, 16 δ, 4 φ", "spin": 0, "S²": 0.0, "highest_filled_level_eV": -3.89, "dipole_D": 0.7, "starts_tried": 7}, {"distance_Å": 1.2, "screening": 0.0042, "electrons": "38 σ, 40 π, 16 δ, 4 φ", "spin": 0, "S²": 0.0, "highest_filled_level_eV": -4.11, "dipole_D": 0.16, "starts_tried": 10}, {"distance_Å": 1.3, "screening": 0.00297, "electrons": "38 σ, 40 π, 16 δ, 4 φ", "spin": 0, "S²": 0.0, "highest_filled_level_eV": -4.35, "dipole_D": -0.16, "starts_tried": 10}, {"distance_Å": 1.4, "screening": 0.00202, "electrons": "38 σ, 40 π, 16 δ, 4 φ", "spin": 0, "S²": 0.0, "highest_filled_level_eV": -4.63, "dipole_D": -0.25, "starts_tried": 10}, {"distance_Å": 1.5, "screening": 0.0013, "electrons": "38 σ, 40 π, 16 δ, 4 φ", "spin": 0, "S²": 0.0, "highest_filled_level_eV": -4.94, "dipole_D": -0.12, "starts_tried": 10}, {"distance_Å": 1.6, "screening": 0.000745, "electrons": "38 σ, 40 π, 16 δ, 4 φ", "spin": 0, "S²": 0.0, "highest_filled_level_eV": -5.26, "dipole_D": 0.2, "starts_tried": 10}, {"distance_Å": 1.8, "screening": 1.78e-05, "electrons": "38 σ, 40 π, 16 δ, 4 φ", "spin": 0, "S²": 0.0, "highest_filled_level_eV": -5.86, "dipole_D": 1.19, "starts_tried": 9}, {"distance_Å": 2.0, "screening": -0.000366, "electrons": "38 σ, 40 π, 16 δ, 4 φ", "spin": 0, "S²": 0.0, "highest_filled_level_eV": -6.28, "dipole_D": 2.35, "starts_tried": 9}, {"distance_Å": 2.2, "screening": -0.000539, "electrons": "38 σ, 40 π, 16 δ, 4 φ", "spin": 0, "S²": 0.0, "highest_filled_level_eV": -6.47, "dipole_D": 3.5, "starts_tried": 15}]}, "convergence_with_the_basis": [{"distance_Å": 0.45, "r²SCAN_eV": {"double_zeta": 2617.3, "triple_zeta": 2593.0, "quadruple_zeta": 2589.9}, "triple_over_quadruple_in_%": 0.1}, {"distance_Å": 0.9, "r²SCAN_eV": {"double_zeta": 246.5, "triple_zeta": 242.7, "quadruple_zeta": 242.1}, "triple_over_quadruple_in_%": 0.2}, {"distance_Å": 1.4, "r²SCAN_eV": {"double_zeta": 27.96, "triple_zeta": 27.3, "quadruple_zeta": 27.2}, "triple_over_quadruple_in_%": 0.3}, {"distance_Å": 1.6, "r²SCAN_eV": {"double_zeta": 9.067, "triple_zeta": 8.799, "quadruple_zeta": 8.756}, "triple_over_quadruple_in_%": 0.5}], "against_VASP": {"about": "How close VASP's PAW files can come. These are other runs than those above: r²SCAN without spin and with Fermi smearing of 0.3 eV, for the pair and its atoms, so that both codes treat spin and occupations alike. The values are free energies. VASP had its PBE-made files, a cubic box of 11 Å and the stated cutoff. Its error is against PySCF with all electrons, and includes those of its frozen cores, its overlapping spheres, its cutoff and its box, and that of PySCF's basis. The box's reached 3.5% in tests with Cs, at 3 eV. VASP's error is given as a percentage only where the all-electron repulsion is over 3 eV. A null is a run that didn't converge or finish, as VASP's may not where its spheres overlap far.", "values": [{"distance_Å": 1.0, "all_electrons_eV": 154.3, "VASP_eV": {"S and Pb at 400 eV": 125.0, "S and Pb_d at 400 eV": 149.8, "S_h and Pb_sv_GW at 900 eV": 133.8}, "error_in_%": {"S and Pb at 400 eV": -19.0, "S and Pb_d at 400 eV": -2.9, "S_h and Pb_sv_GW at 900 eV": -13.3}}, {"distance_Å": 1.1, "all_electrons_eV": 100.4, "VASP_eV": {"S and Pb at 400 eV": 94.26, "S and Pb_d at 400 eV": 104.2, "S_h and Pb_sv_GW at 900 eV": 93.55}, "error_in_%": {"S and Pb at 400 eV": -6.1, "S and Pb_d at 400 eV": 3.7, "S_h and Pb_sv_GW at 900 eV": -6.8}}, {"distance_Å": 1.2, "all_electrons_eV": 65.84, "VASP_eV": {"S and Pb at 400 eV": 69.5, "S and Pb_d at 400 eV": 70.9, "S_h and Pb_sv_GW at 900 eV": 64.07}, "error_in_%": {"S and Pb at 400 eV": 5.6, "S and Pb_d at 400 eV": 7.7, "S_h and Pb_sv_GW at 900 eV": -2.7}}, {"distance_Å": 1.3, "all_electrons_eV": 42.76, "VASP_eV": {"S and Pb at 400 eV": 49.39, "S and Pb_d at 400 eV": 46.17, "S_h and Pb_sv_GW at 900 eV": 42.49}, "error_in_%": {"S and Pb at 400 eV": 15.5, "S and Pb_d at 400 eV": 8.0, "S_h and Pb_sv_GW at 900 eV": -0.6}}, {"distance_Å": 1.4, "all_electrons_eV": 26.95, "VASP_eV": {"S and Pb at 400 eV": 33.19, "S and Pb_d at 400 eV": 28.42, "S_h and Pb_sv_GW at 900 eV": 26.95}, "error_in_%": {"S and Pb at 400 eV": 23.2, "S and Pb_d at 400 eV": 5.4, "S_h and Pb_sv_GW at 900 eV": 0.0}}, {"distance_Å": 1.5, "all_electrons_eV": 16.01, "VASP_eV": {"S and Pb at 400 eV": 20.67, "S and Pb_d at 400 eV": 16.35, "S_h and Pb_sv_GW at 900 eV": 16.01}, "error_in_%": {"S and Pb at 400 eV": 29.1, "S and Pb_d at 400 eV": 2.1, "S_h and Pb_sv_GW at 900 eV": 0.0}}, {"distance_Å": 1.6, "all_electrons_eV": 8.459, "VASP_eV": {"S and Pb at 400 eV": 11.5, "S and Pb_d at 400 eV": 8.378, "S_h and Pb_sv_GW at 900 eV": 8.434}, "error_in_%": {"S and Pb at 400 eV": 36.0, "S and Pb_d at 400 eV": -1.0, "S_h and Pb_sv_GW at 900 eV": -0.3}}, {"distance_Å": 1.8, "all_electrons_eV": -0.152, "VASP_eV": {"S and Pb at 400 eV": 0.904, "S and Pb_d at 400 eV": -0.267, "S_h and Pb_sv_GW at 900 eV": -0.174}}, {"distance_Å": 2.0, "all_electrons_eV": -3.793, "VASP_eV": {"S and Pb at 400 eV": -3.452, "S and Pb_d at 400 eV": -3.833, "S_h and Pb_sv_GW at 900 eV": -3.805}}, {"distance_Å": 2.2, "all_electrons_eV": -4.972, "VASP_eV": {"S and Pb at 400 eV": -4.87, "S and Pb_d at 400 eV": -4.988, "S_h and Pb_sv_GW at 900 eV": -4.982}}]}, "run_times": ["a free atom's levels in PySCF, in r²SCAN and then Hartree–Fock, to choose its frozen core, 2 runs (1 atoms): 3 to 9 s each on 16 vCPUs (AMD EPYC).", "all-electron runs of a free atom in PySCF: a search of its configurations in r²SCAN, and then LDA, PBE0, ωB97M-V, Hartree–Fock, MP2 and CCSD(T), 2 runs (1 atoms): 8 to 93 s each on 16 vCPUs (AMD EPYC, Intel Xeon).", "all-electron runs of the pair at each distance in PySCF: a search of its configurations in r²SCAN, and then LDA, PBE0, ωB97M-V, Hartree–Fock, MP2 and CCSD(T) (2 atoms): 4,217 s on 32 vCPUs (AMD EPYC).", "a search of the pair's configurations, in all-electron Hartree–Fock in PySCF (2 atoms): 1,130 s on 16 vCPUs (Intel Xeon).", "all-electron r²SCAN single points without spin in PySCF, of the pair and its atoms (2 atoms): 164 s on 16 vCPUs (AMD EPYC)."]}